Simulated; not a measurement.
{"formula": "Ca2CdO2Cl2", "space_group": "C2/m", "property": "refractive index and optical absorption", "method": {"name": "r²SCAN by independent particles, moved to HSE06's gap, without excitons, local fields, phonons or spin–orbit coupling", "program": "dft", "known_error": "In our tests on 54 crystals with direct gaps over 1.2 eV, it missed the refractive index measured below the gap by 3% on average, while Abbe numbers were about a quarter too high, and absorption near the edge was often only half the measured."}, "notes": ["The remaining notes are on the crystal's structure and ground state.", "The gap in r²SCAN is typically 20 to 30% too narrow, by our tests."], "values": {"refractive_index_at_long_wavelengths": 1.8, "electronic_permittivity": 3.23, "refractive_index_at_589_nm": 1.83, "refractive_index_at_589_nm_by_polarisation": {"along b": 1.82, "nearly perpendicular to the ab plane": 1.82, "at 9° from a": 1.84}, "birefringence_at_long_wavelengths": 0.016, "birefringence_at_589_nm": 0.019, "abbe_number": 37, "onset_of_direct_absorption_at_1_per_μm_eV": 5.23, "onset_above_band_gap_eV": 0.35, "onset_of_direct_absorption_at_10_per_μm_eV": 5.78, "direct_absorption_at_589_nm_per_μm": 0, "efficiency_of_an_ideal_solar_cell_0.5_μm_thick_by_direct_absorption_percent": 0.0}, "structure": {"cell": {"a": 12.754, "b": 3.772, "c": 6.72, "beta": 120.3}, "sites": [["Ca", "4i", 0.227, 0, 0.7718], ["Cd", "2a", 0, 0, 0], ["O", "4i", 0.1703, 0, 0.0397], ["Cl", "4i", 0.3983, 0, 0.6042]], "relaxed_in": "r²SCAN", "starting_structure": "a calculated one, made by putting other elements into a structure from the Materials Project or the Crystallography Open Database and relaxing it with the learned potential PET-OMat"}, "ground_state": {"method": "r²SCAN", "program": "dft", "energy_above_hull_meV_per_atom": 24, "magnetic_order": "none"}, "notes_on_the_results": {"notes": ["Every transition is moved up by 0.90 eV, which makes the least direct gap 5.01 eV, as in HSE06. The band gap in HSE06 is 4.88 eV, and without phonons nothing is absorbed between the two.", "The transition across r²SCAN's least direct gap, at Γ, is forbidden or nearly so: its Kane energy 2|p|²/m is under 0.01 eV. The first transition at that point whose mean Kane energy is 1 eV or more lies 0.21 eV higher.", "Some polarisation reaches 1 per μm at 5.22 eV, and at 5.56 eV all of them do, a spread of 0.35 eV. The first polarisation lies along b and the last nearly perpendicular to the bc plane, 90° apart.", "Up to 12 eV, the mean ε₂, smoothed by 0.1 eV, has peaks of 2.3 at 6.6 eV and 4.8 at 9.0 eV.", "The onsets share the error of HSE06's gap. In our tests on crystals other than halides to which it gave 4 to 6 eV, HSE06 missed 14 measured band gaps by 0.4 eV on average, nearly always too narrow, and 28 edges of absorption by as much, either way."]}, "run_times": {"this_property": ["HSE06 single point with band energies (7 atoms, 45 k-points, bands at 6 k-points): 10 s on 16 vCPUs (Intel Xeon).", "r²SCAN single point with independent-particle optics (7 atoms, 120 k-points, 60-point k-mesh for the optics, 71 bands, k·p interpolation between the k-points): 33 s on 4 vCPUs (Intel Xeon).", "r²SCAN single point with independent-particle optics (7 atoms, 120 k-points, 1 k-point for the optics, 25 empty bands): 13 s on 4 vCPUs (Intel Xeon).", "Together these used 5.7 vCPU-minutes."]}}